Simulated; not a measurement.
{"formula": "CsK2OI", "space_group": "P4/mmm", "property": "refractive index and optical absorption", "method": {"name": "r²SCAN+rVV10 by independent particles, moved to HSE06's gap, without excitons, local fields, phonons or spin–orbit coupling", "program": "dft", "known_error": "In our tests on 54 crystals with direct gaps over 1.2 eV, it missed the refractive index measured below the gap by 3% on average, while Abbe numbers were about a quarter too high, and absorption near the edge was often only half the measured."}, "notes": ["If p, d or f levels of I form a band edge, spin–orbit coupling mixes them, which can brighten a weak or forbidden transition, though not one that parity forbids, and can shrink the spread between polarisations.", "The onsets share the error of HSE06's gap. In our tests on 150 semiconductors to which it gave 1 to 4 eV, HSE06 missed the measured gap by 0.3 eV on average, and was up to about 1 eV too narrow in ionic ones."], "caution": "Some of these results are doubtful; see the notes after them.", "structure": {"cell": {"a": 5.35, "c": 5.738}, "sites": [["Cs", "1a", 0, 0, 0], ["K", "2e", 0, 0.5, 0.5], ["O", "1b", 0, 0, 0.5], ["I", "1c", 0.5, 0.5, 0]], "relaxed_in": "r²SCAN+rVV10", "starting_structure": "a calculated one from the Alexandria database"}, "values": {"refractive_index_at_long_wavelengths": 1.76, "electronic_permittivity": 3.1, "refractive_index_at_589_nm": 1.82, "refractive_index_at_589_nm_by_polarisation": {"across c": 1.82, "along c": 1.83}, "birefringence_at_long_wavelengths": 0.054, "birefringence_at_589_nm": 0.002, "abbe_number": null, "onset_of_direct_absorption_at_1_per_μm_eV": 2.22, "onset_above_band_gap_eV": 0.55, "onset_of_direct_absorption_at_10_per_μm_eV": 4.57, "direct_absorption_at_589_nm_per_μm": 0.75, "efficiency_of_an_ideal_solar_cell_0.5_μm_thick_by_direct_absorption_percent": 18.8}, "ground_state": {"method": "r²SCAN+rVV10", "program": "dft", "energy_above_hull_meV_per_atom": 55, "magnetic_order": "none"}, "notes_on_the_results": {"notes": ["Every transition is moved up by 0.82 eV, which makes the least direct gap 1.67 eV, as in HSE06. That is also its band gap.", "The transition across r²SCAN+rVV10's least direct gap, at Γ, is weak: its Kane energy 2|p|²/m is 0.16 eV, as a mean over polarisations (0.00 across c and 0.49 along c). The first transition at that point whose mean Kane energy is 1 eV or more lies 2.83 eV higher.", "Direct absorption that is under 1 per μm, but can still matter in a thick piece, begins at the least direct gap of 1.67 eV.", "Some polarisation reaches 1 per μm at 1.70 eV, and at 2.26 eV all of them do, a spread of 0.56 eV. By axis, it is first reached at 2.26 eV across c and 1.70 eV along c.", "Up to 9 eV, the mean ε₂, smoothed by 0.1 eV, has a peak of 5.2 at 8.3 eV.", "Light of 589 nm lies above the direct gap, so the index there is the real part of a complex one, which we haven't tested and which can change fast with the wavelength. The mean index rises by 0.0038 from 656 to 486 nm, for an Abbe number of 214.4, which doesn't count, since the crystal absorbs at or near those wavelengths.", "Sunlight (AM1.5G) offers 23.5 mA/cm² above the band gap of 1.67 eV, of which a film 500 nm thick on a mirror, with no reflection at its front, absorbs 15.1. With only the radiative loss of a perfect absorber with that gap, a film's efficiency would be 18.8%.", "The remaining notes are on the crystal's structure and ground state.", "At its size, the gap in r²SCAN+rVV10 is typically 20 to 40% too narrow, by our tests, and can be under half the real one."]}, "run_times": {"this_property": ["HSE06 single point with band energies (5 atoms, 5×5×5 k-mesh, bands at 2 k-points): 15 s on 16 vCPUs (Intel Xeon).", "r²SCAN+rVV10 single point with independent-particle optics (5 atoms, 192 k-points, 48-point k-mesh for the optics, 54 bands, k·p interpolation between the k-points): 43 s on 4 vCPUs (Intel Xeon).", "r²SCAN+rVV10 single point with independent-particle optics (5 atoms, 192 k-points, 1 k-point for the optics, 9 empty bands): 17 s on 4 vCPUs (Intel Xeon).", "Together these used 8.0 vCPU-minutes."]}}